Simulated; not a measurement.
{"formula": "Y2WO6", "space_group": "P2_12_12_1", "property": "point defect", "of": {"defect": "interstitial H"}, "method": {"name": "r²SCAN supercell at one k-point, searched from several starting structures in PBEsol, corrected for its size, and set against HSE06's band edges", "program": "VASP 6.6.1, with our DFT code for the band edges and the permittivity, and pydefect 0.10.1 for the correction"}, "notes": ["Charges from +1 to −1 were calculated, in a supercell of 72 atoms whose images lie 10.4 Å apart. There, at one mean-value k-point, away from Γ, VASP relaxed eleven defect structures with PBEsol, and then, with r²SCAN, the best at each charge that the defect held. A relaxation stops, often at its first step in the second functional, once it is predicted to gain under 4 meV more in the first or 8 meV in the second, and that gain is counted. One that runs out of steps may have up to 50 meV left. The size correction (after Kumagai and Oba) uses a static permittivity of 16.9 to 19.6 by axis.", "The remaining notes are on the crystal's structure and ground state.", "A real form can lie above another if it is made at high pressure or temperature. DFT can also misrank two forms, as r²SCAN puts rutile above anatase, and hcp Co above bcc.", "In a wide-gap oxide of Ti, V, Nb, Ta, Mo or W, the gap in r²SCAN is typically 0 to 15% below the measured edge of absorption, by our tests."], "caution": "Some of these results are doubtful; see the notes after them.", "structure": {"cell": {"a": 5.22, "b": 9.049, "c": 9.905}, "sites": [["Y", "4a", 0.0196, 0.103, 0.4656], ["Y", "4a", 0.0369, 0.2195, 0.8719], ["W", "4a", 0.0392, 0.495, 0.3471], ["O", "4a", 0.0827, 0.8439, 0.0307], ["O", "4a", 0.1749, 0.9528, 0.2965], ["O", "4a", 0.1831, 0.6374, 0.8194], ["O", "4a", 0.1932, 0.6392, 0.2365], ["O", "4a", 0.2307, 0.1129, 0.0679], ["O", "4a", 0.2525, 0.4102, 0.9936]], "relaxed_in": "r²SCAN", "starting_structure": "a measured one from the Crystallography Open Database"}, "values": {"host_band_gap_eV": 4.99, "stable_charges": [1, 0, -1], "transition_levels": [{"charges": "+1/0", "above_valence_band_eV": 4.1, "below_conduction_band_eV": 0.89}, {"charges": "0/-1", "above_valence_band_eV": 4.4, "below_conduction_band_eV": 0.58}], "formation_energy_with_fermi_level_at_valence_band_top_eV": {"+1": -2.5, "0": 1.59, "-1": 5.99}, "formation_energy_with_fermi_level_in_mid_gap_eV": -0.01, "growth_for_these_energies": {"favours_the_defect": "most", "chemical_potentials_from_elements_at_0_K_eV": {"H": -0.71}, "in_equilibrium_with": ["H₂ gas at 1000 K and 1 bar"]}, "unpaired_electrons": {"+1": 0, "0": 1, "-1": 0}, "capture_of_a_carrier": {"charge_before": 0, "captures": "hole", "zero_phonon_line_eV": 4.1, "relaxation_energy_eV": 0.95, "mean_phonon_energy_meV": 80, "huang_rhys_factor": 11.8, "classical_barrier_to_nonradiative_capture_eV": 2.61, "emission_peak_if_radiative_eV": 3.15, "emission_width_at_300_K_eV": 0.68}}, "ground_state": {"method": "r²SCAN", "program": "our DFT code", "energy_above_hull_meV_per_atom": 16, "magnetic_order": "none"}, "notes_on_the_results": {"notes": ["Aligned by the mean electrostatic potential, HSE06's valence-band top lies 0.74 eV below r²SCAN's, and its conduction-band bottom 0.44 eV above r²SCAN's, whose gap is 3.81 eV with the supercell's settings. These values leave out spin–orbit coupling, which narrows the ground state's gap by 0.08 eV. Unless it is said below, a deep level stays put while those edges move, so its depth changes by that edge's shift.", "At a charge of +1, it has 1 O at 0.98 Å. At a charge of 0, with one unpaired electron and 77% of the atoms' spin on one W, it has 1 O at 0.98 Å. At a charge of −1, it has 1 W at 1.70 Å, and one O atom has moved 0.7 Å away from it.", "At a charge of 0 the defect can capture a hole from the valence-band top, which frees 4.10 eV. The atoms then move, by 1.9 amu^½ Å in mass-weighted distance, and give 0.95 eV to phonons, so the emission peaks at 3.15 eV. Of that relaxation, 0.30 eV is the correction for the cell's size, mostly for the ions' polarisation beyond it. The motion and its forces are only those within the cell. By the forces that set off that motion, the phonons' mean energy is 80 meV, and so the Huang–Rhys factor is 12. That makes the band 0.65 eV wide at half its height in the cold, and 0.68 eV at 300 K. The two states' parabolas cross 2.6 eV up, which is the classical barrier to capture without light. Any error in HSE06's gap passes into these energies. Stiff modes rule the phonons' mean energy, so the Huang–Rhys factor is a lower bound. The hole is taken from its band's edge, though by this method it first traps itself in this crystal, by 1.03 eV, which would lower the zero-phonon line by as much. In our tests in GaN, this method's emission peaks were 0.15 to 0.9 eV too low.", "H₂ is taken as no richer than at 1000 K and 1 bar, and all else is at 0 K. Steam and hydrogen's other gaseous compounds are counted only as solids at 0 K, so in a crystal that hydrogen reduces easily the true formation energy is higher. With the Fermi level less than 2.50 eV above the valence-band top its energy is below zero, so it would form until it had pushed the Fermi level back.", "By this method, the last electron at a charge of −1 is bound hardly more deeply, if at all, than one that traps itself in the perfect crystal, which gains 0.71 eV with its self-interaction avoided. So it may belong or pass to the host, and that charge may not be stable. Only its likeliest places were calculated, so a lower one may have been missed. Only the nearest neighbours are listed, so longer bonds may be left out. In such a compound of W, HSE06's gap may be too wide as well as too narrow, and the levels' depths err with it. The edges' error also passes into the formation energies of charged states, and of those with a shallow or localised carrier.", "The remaining notes are on the crystal's structure and ground state.", "The crystal lies 16 meV per atom above another structure of this formula, one from the Materials Project in space group P2/c."], "on_the_method": {"known_error": "This sort of defect wasn't checked systematically, but donors' levels deeper than 0.1 eV were 0.4 eV from measured ones on average, and anion vacancies' 0.6 eV; formation energies were 0.5 eV off for Schottky and Frenkel pairs, nearly all in halides, and a like calculation of neutral oxygen vacancies was 0.8 eV off."}}, "run_times": {"this_property": ["Our DFT code, r²SCAN single point (36 atoms, 24 k-points): 27 s on 4 vCPUs (AMD EPYC).", "Our DFT code, HSE06 single point with band energies (36 atoms, 12 k-points, bands at 3 k-points): 3.7 min on 16 vCPUs (AMD EPYC).", "Our DFT code, r²SCAN single point with band energies (36 atoms, 54 k-points, bands at 4 k-points): 15 s on 16 vCPUs (AMD EPYC).", "Our DFT code, r²SCAN DFPT Γ-point phonons, permittivity and Born charges with their ground state (36 atoms, 24 k-points, further k-points of its own for the field's response): 2.8 min on 16 vCPUs (AMD EPYC).", "pydefect, finite-size charge corrections, 13 runs: 2 s each on 4 vCPUs (AMD EPYC), summing to 26 s.", "Its runs, timed or not, include those on the perfect crystal, and any on an element, but not those behind its hull of competing phases."]}}